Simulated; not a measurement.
{"formula": "C7H5AlCl2O2", "space_group": "P-1", "property": "Bader charges", "method": {"name": "r²SCAN+rVV10, with Bader's analysis of the density", "program": "our DFT code", "known_error": "In our tests on over 100 crystals, our DFT code's and VASP's mean charges of an element differed by 0.01 e in the median, and by about 0.3 e at most, in perchlorates, where our DFT code's match a calculation with all the electrons."}, "notes": ["Sites are numbered by element in the order of the structure's list, and are given only where an element's atoms differ by 0.05 e or more.", "A Bader charge is not an oxidation state: in a salt it's usually smaller, and in an alloy it also counts how the atoms share the space.", "Our own script averages the atoms' charges, and gives any maximum of the density on a bond between two like atoms of a non-metal or metalloid to those atoms.", "The remaining notes are on the crystal's structure and ground state.", "In a crystal of molecules, the gap in r²SCAN+rVV10 was typically 35 to 45% narrower than by G₀W₀ in our tests."], "structure": {"cell": {"a": 7.18, "b": 8.484, "c": 8.622, "alpha": 111.07, "beta": 111.26, "gamma": 96.46}, "sites": [["Al", "2i", 0.048, 0.2712, 0.1293], ["H", "2i", 0.2303, 0.7475, 0.37], ["H", "2i", 0.2057, 0.2843, 0.5374], ["H", "2i", 0.4043, 0.8024, 0.6973], ["H", "2i", 0.3843, 0.3399, 0.8651], ["H", "2i", 0.4831, 0.1019, 0.9449], ["C", "2i", 0.1036, 0.9796, 0.2413], ["C", "2i", 0.2079, 0.0126, 0.4341], ["C", "2i", 0.264, 0.8763, 0.4788], ["C", "2i", 0.2507, 0.18, 0.5732], ["C", "2i", 0.3621, 0.908, 0.6624], ["C", "2i", 0.3501, 0.2109, 0.7564], ["C", "2i", 0.4052, 0.0751, 0.8006], ["O", "2i", 0.0703, 0.8278, 0.1168], ["O", "2i", 0.0447, 0.1006, 0.1992], ["Cl", "2i", 0.1406, 0.5781, 0.7863], ["Cl", "2i", 0.3583, 0.4147, 0.2276]], "relaxed_in": "r²SCAN+rVV10", "starting_structure": "a measured one from the Crystallography Open Database"}, "values": {"mean_charges_e": {"Al": 2.53, "H": 0.08, "C": 0.22, "O": -1.41, "Cl": -0.82}, "charges_of_unlike_sites_e": {"H1": 0.11, "H2": 0.09, "H3": 0.09, "H4": 0.09, "H5": 0.06, "C1": 1.63, "C2": 0.01, "C3": -0.02, "C4": -0.02, "C5": -0.03, "C6": -0.01, "C7": -0.05}, "mean_basin_volumes_Å3": {"Al": 4.0, "H": 6.5, "C": 10.3, "O": 16.8, "Cl": 36.9}}, "ground_state": {"method": "r²SCAN+rVV10", "program": "our DFT code", "energy_above_hull_meV_per_atom": 166, "magnetic_order": "none"}, "run_times": {"this_property": ["Our DFT code, r²SCAN+rVV10 single point with Bader charges (34 atoms, 96 k-points): 25 s on 16 vCPUs (AMD EPYC)."]}}